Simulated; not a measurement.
{"formula": "K2LiVCl6", "space_group": "Fm-3m", "property": "relaxed structure and formation energy", "method": {"name": "r²SCAN+U (U = 1 eV on V)", "program": "dft", "known_error": "On oxides and halides with a U in our tests, it missed measured formation enthalpies by 0.03 eV per atom and volumes by 1% on average. Its competing phases and elements may have used any of our builds. Put on one zero, their energies agreed within 0.13 meV per atom in nine of ten, but about one magnetic run in fifty ended in another state."}, "notes": ["A learned potential took the relaxation's first steps, and DFT finished it. No distortion of lower symmetry was looked for, except any that an order of spins or orbitals brings, so the crystal may be unstable against one.", "The hull is built from a list of measured and predicted phases of these elements, in the same method. Most of those were relaxed by a learned potential and then loosely by DFT, which in a few left the potential's cell as it was.", "The energies of the metals with a U, and of O₂, F₂ and Cl₂, each have a shift that is fitted to measured formation enthalpies.", "The formation energy is relative to bcc K, bcc Li, V's fitted energy and Cl₂'s fitted energy.", "Its gap is called direct or indirect in the zone of the magnetic cell, which is twice as large as the crystal's primitive cell and folds its bands.", "In our tests on five chlorides and bromides, the gap in r²SCAN with a U was up to 1.5 eV too narrow.", "r²SCAN+U can choose the wrong magnetic order, or give one to a crystal that really has none."], "caution": "Some of these results are doubtful; see the notes after them.", "values": {"formation_energy_eV_per_atom": -1.924, "energy_above_hull_meV_per_atom": 11, "band_gap_eV": 1.53, "gap_is_direct": false, "least_direct_gap_eV": 1.62, "density_g_per_cm3": 2.43, "volume_Å3_per_atom": 23.82, "magnetic_order": "antiferromagnetic", "kind_of_order_is_decided_in_this_method": false, "net_moment_μB_per_formula_unit": 0.0, "dimensions_of_bonding": 3, "is_polar": false, "nearest_neighbours_Å": {"V–Cl": 2.39, "Li–Cl": 2.53, "K–Cl": 3.48}, "neighbours": {"K": "12 Cl at 3.48 Å [KCl₁₂ cuboctahedron]", "Li": "6 Cl at 2.53 Å [LiCl₆ octahedron]", "V": "6 Cl at 2.39 Å [VCl₆ octahedron]", "Cl": "1 V at 2.39 Å, 1 Li at 2.53 Å and 4 K at 3.48 Å"}, "lowest_mixture_of_other_formulas": [{"formula": "K3VCl6", "space_group": "P2_1/c", "share_of_atoms": 0.5, "formation_energy_eV_per_atom": -1.981, "structure_is_by_analogy": true}, {"formula": "KLi2VCl6", "space_group": "R-3", "share_of_atoms": 0.5, "formation_energy_eV_per_atom": -1.883, "structure_is_from": "Alexandria"}], "energy_above_that_mixture_meV_per_atom": 8}, "structure": {"cell": {"a": 9.841}, "sites": [["K", "8c", 0.25, 0.25, 0.25], ["Li", "4a", 0, 0, 0], ["V", "4b", 0.5, 0.5, 0.5], ["Cl", "24e", 0.2573, 0, 0]], "relaxed_in": "r²SCAN+U (U = 1 eV on V)", "before_relaxation": {"source": "a calculated one from the Alexandria database", "space_group": "Fm-3m", "cell": {"a": 9.914}, "sites": [["K", "8c", 0.25, 0.25, 0.25], ["Li", "4a", 0, 0, 0], ["V", "4b", 0.5, 0.5, 0.5], ["Cl", "24e", 0.2588, 0, 0]]}}, "notes_on_the_results": {"notes": ["The lowest orders that were compared lie within 1 meV per magnetic atom of each other, so in this method the crystal would order only below about 10 K, if at all, unless other pairs of spins couple more strongly.", "Through its 6 Cl, Li shares corners with 6 V. Through its 6 Cl, V shares corners with 6 Li. That count leaves out K.", "The crystal lies 11 meV per atom above another structure of this formula, one built by analogy with a form of Rb₂LiVCl₆, in space group C2/m. That structure has a formation energy of −1.934 eV per atom and 24.9 Å³ per atom, and is listed with 10 atoms in its primitive cell. On its own mesh of k-points, that structure's gap is 1.5 eV in r²SCAN+U (a full calculation may find another magnetic order, and a gap that differs by about 1 eV).", "The magnetic order is undecided, since the lowest states are too close to rank with confidence.", "The gap depends on the order: in r²SCAN+U and on the same k-points, another state, with a net moment of 2.0 μB per formula unit, has a gap that is 0.18 eV narrower.", "Occupations of the d shells' natural orbitals, out of 1 for each spin, with U = 1 eV on V: V, majority 0.99 × 2, 0.28 × 2, 0.14 and minority 0.23 × 2, 0.09, 0.07 × 2.", "The electrons with a U may settle in several states, and this is the lowest that a search found in this cell. The orbitals with a U have less symmetry than the starting structure, and the atoms were free to follow."]}, "run_times": {"relaxation_and_ground_state": ["The learned potential PET-OMat, first guess at the structure, which DFT may not use (10 atoms): 7 s on 4 vCPUs (AMD EPYC).", "r²SCAN+U single point (10 atoms, 4×4×4 k-mesh, spin-polarised): 13 s on 4 vCPUs (Intel Xeon).", "r²SCAN+U search for the lowest filling of the orbitals, 2 runs (spin-polarised, light settings): 23 s (20 atoms, 9 k-points) and 1.7 min (10 atoms, 16 k-points) on 4 vCPUs (Intel Xeon).", "r²SCAN+U single point, 10 runs: from 8 s (10 atoms, 3×3×3 k-mesh, light settings) to 28 s (20 atoms, 15 k-points, spin-polarised, light settings) on 4 vCPUs (Intel Xeon), summing to 2.8 min.", "r²SCAN+U relaxation, 2 runs (10 atoms, spin-polarised): 23 s (4×4×4 k-mesh, 4 steps) and 31 s (50 k-points, 5 steps) on 4 vCPUs (Intel Xeon).", "r²SCAN+U relaxation, 3 runs (spin-polarised, 2 steps): from 11 s (10 atoms, 6×6×6 k-mesh) to 13 s (10 atoms, 196 k-points) on 16 vCPUs, summing to 36 s.", "r²SCAN+U single point with band energies, 3 runs (20 atoms, 108 k-points, spin-polarised): from 34 s (bands at 44 k-points) to 55 s (bands at 55 k-points) on 16 vCPUs (Intel Xeon), summing to 2.1 min.", "Together these used 67 vCPU-minutes."]}}